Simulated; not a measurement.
{"formula": "BaO", "space_group": "Fm-3m", "property": "relaxed structure and ground state", "method": {"name": "AM05", "program": "VASP 6.6.1", "in_general": "The crystal is relaxed with density functional theory in VASP, a plane-wave PAW code, using AM05, a GGA functional, with spin. DFT starts from a learned potential's guess (PET-MAD or PET-OMat) where that lies near the starting structure, and from the starting structure too where the guess goes far. A few collinear magnetic orders are tried wherever a moment survives, and the relaxation keeps the starting symmetry unless such an order lowers it. All this is at 0 K, for perfectly ordered crystals, without zero-point energy, spin–orbit coupling, a Hubbard U or long-range dispersion forces. VASP gives the energies, forces and stresses, and our own optimiser moves the atoms and the cell, with the stress corrected for the finite cutoff."}, "values": {"volume_Å3_per_atom": 20.95, "density_g_per_cm3": 6.08, "band_gap_eV": 1.97, "least_direct_gap_eV": 1.97, "magnetic_order": "none"}, "structure": {"cell": {"a": 5.513}, "sites": [["Ba", "4a", 0, 0, 0], ["O", "4b", 0.5, 0.5, 0.5]], "relaxed_in": "AM05", "starting_structure": "a measured one from the Crystallography Open Database", "before_relaxation": {"space_group": "Fm-3m", "cell": {"a": 5.523}, "sites": [["Ba", "4a", 0, 0, 0], ["O", "4b", 0.5, 0.5, 0.5]]}}, "measured": ["Measured at an unlisted temperature: a = 5.523 Å (Wyckoff, Crystal Structures, volume 1, 1963; COD 9008599). That cell is probably in the old kX units, and so may be 0.2% too short. The relaxed volume is 0.5% smaller."], "notes_on_the_results": {"notes": ["Relaxed BaO: space group Fm-3m, 2 atoms in the primitive cell, 20.95 Å³ per atom, 6.08 g/cm³", "Neighbours: Ba has 6 O at 2.76 Å [BaO₆ octahedron]. O has 6 Ba at 2.76 Å. The shortest Ba–Ba distance is 3.90 Å.", "Elemental O couldn't be calculated in AM05, so there is no formation energy.", "Magnetism: no moments survive from a start with parallel spins.", "Band gap (AM05): 1.97 eV, direct, at X."]}, "run_times": {"this_calculation": ["The learned potential PET-MAD, first guess at the structure, which DFT may not use (2 atoms): 9 s on 4 vCPUs (AMD EPYC).", "VASP, AM05 single point, 2 runs (2 atoms): 12 s (5×5×5 k-mesh, spin-polarised, light settings) and 17 s (8×8×8 k-mesh) on 16 vCPUs.", "The learned potential PET-OMat, finite-difference Hessian to precondition DFT's relaxation (2 atoms): 11 s on 4 vCPUs (AMD EPYC).", "VASP, AM05 relaxation (2 atoms, 5×5×5 k-mesh, 3 steps): 21 s on 16 vCPUs (AMD EPYC).", "VASP, AM05 single point with band energies (2 atoms, 6×6×6 k-mesh, bands at 102 k-points): 18 s on 16 vCPUs (Intel Xeon).", "Together these used 19 vCPU-minutes."]}}